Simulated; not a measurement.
{"material": "amorphous SiO₂/largely crystalline HfO₂ with an oxide layer of 50% Ca and 50% Po", "family": "dipole layers between amorphous silica and largely crystalline hafnia", "design": {"dopant": "Ca", "codopant": "Po", "share": 50}, "added_cations_1e14_per_cm2": {"Ca": 3.63, "Po": 3.63}, "method": "Learned potentials made this structure. NEP89 quenched the two films, and PET-MAD relaxed them, and then, with every mass set to 25 u, melted the middle of the stack at 5000 K, held it at 3200 K for 4.5 ps, cooled it to 1400 K in 9 ps and then to 100 K, and relaxed it. r²SCAN at 500 eV (PAW, Γ point, dipole correction) then relaxed it for up to 12 steps, towards 0.12 eV/Å. Atoms tagged 0 stayed where the potentials put them, and those tagged 2 moved as one body. The undoped stacks' and crystalline oxides' values were calculated beforehand in the DFT code, with the same PAW files. A threshold shift is the vacuum step of a blank, which is the same stack with a layer of HfO₂, less this stack's.", "check_against_measurements": "This method missed its check: for six elements, differences between mean shifts were 0.32 V off, where 0.25 was allowed and predicting no change gives 0.44. That supports a large change's direction, and not its size. The other quantities are unchecked. No measured shift was compared for Ca. No measured shift was compared for Po.", "limits": "There is no silicon channel, gate metal or fixed charge, and the layer was put at the interface by hand. The potentials have no explicit long-range electrostatics. PET-MAD's energies favour large dipoles more than r²SCAN's do, so it probably exaggerates differences between layers. The slab's free faces can set its gap. The melt's height is fixed by an assumed volume for each oxide, which the added thickness mostly repeats.", "note": "This is one small glass. Its step scatters from glass to glass by 0.6 to 1.2 V, depending on the layer, so only the mean of many is a prediction. A state's shares are as the DFT code divides it among the atoms, and another division would give other shares.", "zero_of_the_shifts": "The blank only adds HfO₂ to HfO₂, which should shift nothing, yet its vacuum step lies 0.26 ± 0.05 V from that of the stack with no layer, for an unknown cause. So the zero of these shifts is unsure by about that much, and those from the blank were mostly more negative than the measured ones.", "threshold_shift_of_all_cells_V": {"mean": -0.968, "standard_error": 0.074, "cells": 127, "mean_from_the_stack_with_no_layer": -0.707}, "r2SCAN": {"vacuum_step_hafnia_less_silica_eV": 1.601, "slab_gap_eV": 0.84, "highest_filled_state_shares": {"Si": 0.0, "O": 0.96, "Hf": 0.04, "Ca": 0.0, "Po": 0.0}, "lowest_empty_state_shares": {"Si": 0.05, "O": 0.48, "Hf": 0.0, "Ca": 0.0, "Po": 0.47}, "threshold_shift_V": -3.384, "largest_force_left_eV_per_angstrom": 0.126, "dopants": {"Ca": {"effective_coordination_number": 4.95, "oxygen_bond_angstrom": 2.346, "share_of_its_oxygens_on_Si": 0.44, "share_of_its_oxygens_on_Hf": 0.61}, "Po": {"effective_coordination_number": 4.08, "oxygen_bond_angstrom": 2.111, "share_of_its_oxygens_on_Si": 0.33, "share_of_its_oxygens_on_Hf": 0.67}}, "Si_O_Si_bridges": 41, "oxygens_on_one_Si": 14, "O_O_bonds": 0}, "structure_from_the_learned_potentials": {"cell_angstrom": [10.5, 10.5, 29.0], "elements": "Si Si Si O O Si O Si O O O O O Si O Si O Si O O O Si O O Si O O O O O Si Si Si O Si Si O Si O O O O Si O Si O O O O O Si Si O O O Si Si O O O Si O O Si O O O O O O O O O O Hf O Hf Hf Hf O O Hf O O O O O O Hf Hf O Hf Hf O O Hf Hf O O Hf Hf Hf O O O Hf O Hf O Hf Hf O O O O O Hf O O Hf O O O O O O O O O O Hf O O O O O Hf O O Hf O O O Hf Ca Ca O O Po O O O O Ca O O Po O Ca O Po O O Po", "tags": "01111111100001010101110111110010001100111110011111000000000100001001011121112222112112211221212212122121211122121112112211112121121122212122222111111111111111111111", "positions_angstrom": [[6.223, 4.49, 6.447], [5.839, 4.213, 9.478], [8.216, 2.825, 10.664], [5.19, 8.842, 16.812], [1.566, 7.153, 14.149], [1.387, 5.617, 10.881], [0.937, 4.875, 9.469], [0.255, 4.702, 13.74], [0.966, 7.218, 10.72], [4.187, 0.811, 5.797], [7.568, 8.087, 5.898], [6.368, 3.982, 7.975], [7.666, 4.291, 5.699], [4.05, 6.558, 10.13], [9.73, 7.758, 7.38], [4.517, 1.209, 14.061], [4.166, 2.169, 7.991], [8.779, 2.476, 13.786], [9.373, 4.705, 7.634], [8.246, 2.864, 12.266], [10.374, 0.264, 11.83], [9.575, 10.101, 13.202], [4.89, 8.663, 6.252], [8.56, 8.954, 12.782], [2.098, 6.17, 15.348], [5.007, 5.58, 9.286], [1.479, 4.702, 14.86], [7.68, 6.924, 10.597], [3.679, 10.112, 8.09], [10.27, 10.38, 7.107], [7.339, 10.476, 9.336], [9.988, 9.17, 8.121], [6.169, 7.696, 6.707], [6.127, 0.39, 8.272], [6.576, 7.82, 9.963], [4.205, 2.146, 11.265], [9.416, 6.224, 5.35], [9.2, 7.764, 5.845], [9.634, 3.11, 9.871], [0.139, 9.6, 14.29], [1.38, 1.603, 15.74], [0.754, 4.923, 12.164], [1.834, 8.3, 9.872], [8.571, 9.499, 8.798], [10.389, 3.931, 8.646], [3.074, 7.506, 9.214], [6.68, 9.449, 10.401], [7.79, 1.342, 10.09], [5.134, 7.564, 10.775], [8.762, 0.863, 13.795], [9.216, 4.729, 6.004], [3.746, 9.859, 6.47], [6.428, 7.874, 8.331], [5.076, 3.48, 5.842], [2.205, 9.547, 5.93], [0.645, 10.102, 5.774], [0.906, 2.618, 6.104], [0.977, 9.071, 8.741], [0.717, 1.18, 5.302], [4.8, 3.309, 10.332], [3.995, 2.358, 6.371], [5.842, 6.102, 6.409], [2.51, 2.918, 5.979], [4.596, 0.791, 8.753], [4.41, 0.803, 10.336], [0.59, 2.769, 7.724], [10.373, 3.712, 5.428], [2.3, 9.597, 10.792], [10.183, 8.895, 5.079], [9.869, 3.593, 17.416], [4.445, 2.344, 15.209], [7.215, 4.041, 10.307], [9.759, 4.614, 22.099], [1.81, 3.127, 19.385], [6.247, 4.82, 19.254], [4.146, 8.337, 13.247], [1.01, 0.479, 22.392], [6.258, 8.387, 23.489], [2.754, 3.14, 23.491], [6.258, 9.861, 22.1], [4.512, 0.524, 20.169], [9.717, 0.221, 19.234], [6.258, 1.888, 21.906], [3.098, 0.601, 13.54], [8.017, 5.698, 20.162], [4.506, 1.844, 23.864], [1.008, 1.849, 23.864], [8.178, 8.119, 16.838], [6.258, 1.511, 19.704], [9.758, 3.142, 23.491], [2.76, 9.864, 22.106], [8.051, 7.617, 18.757], [6.255, 3.139, 23.491], [6.168, 1.485, 17.576], [1.008, 7.097, 23.865], [9.761, 8.391, 23.493], [7.963, 2.773, 17.108], [2.759, 1.891, 21.906], [0.771, 1.166, 18.157], [4.508, 0.477, 22.391], [4.506, 5.725, 22.385], [4.77, 7.831, 15.098], [6.261, 7.137, 21.902], [8.7, 0.932, 17.549], [8.004, 1.844, 23.862], [1.068, 7.766, 18.345], [3.702, 6.212, 15.486], [2.556, 1.199, 19.602], [8.009, 7.094, 23.858], [1.008, 5.73, 22.388], [4.622, 2.922, 17.07], [1.004, 4.291, 23.918], [7.614, 3.191, 19.226], [2.454, 9.508, 18.555], [4.574, 5.495, 20.25], [4.507, 4.285, 23.912], [1.31, 2.879, 17.153], [1.038, 5.666, 20.152], [9.764, 1.893, 21.908], [2.759, 8.389, 23.491], [3.22, 1.472, 17.646], [2.908, 9.163, 15.435], [7.949, 2.903, 15.1], [8.05, 0.703, 20.282], [8.007, 4.286, 23.914], [6.286, 6.698, 18.555], [9.761, 9.864, 22.104], [6.474, 7.555, 14.222], [6.908, 9.455, 18.738], [6.257, 4.611, 22.099], [2.869, 4.952, 19.387], [2.833, 6.831, 18.701], [4.51, 7.092, 23.858], [2.757, 7.14, 21.904], [9.769, 7.143, 21.905], [9.777, 8.753, 19.287], [8.007, 5.726, 22.387], [9.708, 6.335, 18.346], [2.755, 4.613, 22.103], [8.008, 0.475, 22.391], [4.51, 9.534, 23.916], [8.007, 9.536, 23.917], [1.01, 9.539, 23.921], [1.892, 10.41, 16.72], [8.035, 6.697, 12.775], [6.22, 9.33, 12.721], [0.454, 9.078, 16.965], [4.917, 3.127, 19.276], [1.268, 0.886, 10.542], [6.294, 4.153, 17.245], [9.6, 5.766, 14.047], [4.994, 2.007, 12.642], [3.023, 5.667, 11.02], [4.539, 8.34, 19.013], [10.244, 3.158, 13.799], [0.922, 0.385, 20.378], [9.784, 4.623, 19.506], [5.598, 0.077, 14.437], [9.978, 7.659, 15.41], [2.548, 2.276, 11.339], [6.965, 9.894, 16.715], [3.012, 4.185, 17.42], [1.221, 6.59, 16.653], [2.262, 9.114, 13.48]]}, "structure_after_r2SCAN": {"cell_angstrom": [10.5, 10.5, 29.0], "elements": "Si Si Si O O Si O Si O O O O O Si O Si O Si O O O Si O O Si O O O O O Si Si Si O Si Si O Si O O O O Si O Si O O O O O Si Si O O O Si Si O O O Si O O Si O O O O O O O O O O Hf O Hf Hf Hf O O Hf O O O O O O Hf Hf O Hf Hf O O Hf Hf O O Hf Hf Hf O O O Hf O Hf O Hf Hf O O O O O Hf O O Hf O O O O O O O O O O Hf O O O O O Hf O O Hf O O O Hf Ca Ca O O Po O O O O Ca O O Po O Ca O Po O O Po", "tags": "01111111100001010101110111110010001100111110011111000000000100001001011121112222112112211221212212122121211122121112112211112121121122212122222111111111111111111111", "positions_angstrom": [[6.223, 4.49, 6.447], [5.862, 4.212, 9.486], [8.26, 2.791, 10.686], [5.665, 8.762, 16.754], [2.044, 7.111, 13.946], [1.426, 5.583, 10.812], [0.981, 4.865, 9.391], [0.511, 4.594, 13.679], [0.965, 7.169, 10.667], [4.187, 0.811, 5.797], [7.568, 8.087, 5.898], [6.368, 3.982, 7.975], [7.666, 4.291, 5.699], [4.02, 6.545, 9.992], [9.73, 7.758, 7.38], [4.957, 1.336, 13.949], [4.166, 2.169, 7.991], [9.052, 2.339, 13.745], [9.373, 4.705, 7.634], [8.409, 2.78, 12.274], [10.6, 0.41, 11.633], [10.04, 10.057, 13.022], [4.89, 8.663, 6.252], [9.104, 8.832, 12.611], [2.51, 6.076, 15.131], [5.08, 5.603, 9.256], [1.862, 4.627, 14.612], [7.5, 6.938, 10.711], [3.679, 10.112, 8.09], [10.27, 10.38, 7.107], [7.343, 10.474, 9.342], [9.988, 9.17, 8.121], [6.169, 7.696, 6.707], [6.127, 0.39, 8.272], [6.473, 7.86, 9.987], [4.254, 2.211, 11.283], [9.416, 6.224, 5.35], [9.2, 7.764, 5.845], [9.632, 3.127, 9.846], [0.72, 9.617, 13.985], [1.906, 1.544, 15.652], [0.806, 4.833, 12.05], [1.842, 8.236, 9.817], [8.571, 9.499, 8.798], [10.389, 3.931, 8.646], [2.978, 7.386, 9.033], [6.681, 9.473, 10.425], [7.814, 1.328, 10.084], [4.951, 7.692, 10.604], [9.111, 0.716, 13.68], [9.216, 4.729, 6.004], [3.746, 9.859, 6.47], [6.428, 7.874, 8.331], [5.076, 3.48, 5.842], [2.205, 9.547, 5.93], [0.645, 10.102, 5.774], [0.906, 2.618, 6.104], [0.977, 9.071, 8.741], [0.717, 1.18, 5.302], [4.733, 3.335, 10.23], [3.995, 2.358, 6.371], [5.842, 6.102, 6.409], [2.51, 2.918, 5.979], [4.596, 0.791, 8.753], [4.368, 0.839, 10.33], [0.59, 2.769, 7.724], [10.373, 3.712, 5.428], [2.389, 9.486, 10.737], [10.183, 8.895, 5.079], [10.318, 3.5, 17.387], [4.802, 2.415, 15.133], [7.199, 3.97, 10.359], [10.231, 4.604, 21.998], [2.241, 3.05, 19.296], [6.714, 4.812, 19.194], [4.815, 8.331, 13.259], [1.482, 0.469, 22.291], [6.731, 8.378, 23.388], [3.227, 3.131, 23.39], [6.731, 9.851, 21.999], [4.983, 0.515, 20.089], [10.201, 0.162, 19.191], [6.73, 1.879, 21.806], [3.62, 0.572, 13.393], [8.506, 5.665, 20.062], [4.979, 1.834, 23.763], [1.481, 1.839, 23.764], [8.724, 8.099, 16.756], [6.719, 1.51, 19.671], [10.23, 3.133, 23.391], [3.232, 9.854, 22.005], [8.578, 7.524, 18.669], [6.728, 3.13, 23.39], [6.615, 1.432, 17.55], [1.481, 7.087, 23.764], [10.234, 8.382, 23.392], [8.414, 2.7, 17.095], [3.231, 1.882, 21.805], [1.23, 1.05, 18.042], [4.98, 0.468, 22.29], [4.978, 5.716, 22.284], [5.278, 7.687, 15.106], [6.734, 7.128, 21.801], [9.134, 0.832, 17.484], [8.476, 1.835, 23.762], [1.533, 7.661, 18.16], [4.118, 6.081, 15.283], [3.042, 1.146, 19.54], [8.482, 7.085, 23.757], [1.48, 5.721, 22.288], [5.073, 2.879, 17.02], [1.477, 4.282, 23.817], [8.066, 3.163, 19.178], [2.927, 9.396, 18.444], [5.043, 5.569, 20.133], [4.979, 4.276, 23.812], [1.761, 2.788, 17.094], [1.517, 5.555, 20.078], [10.237, 1.884, 21.807], [3.231, 8.38, 23.39], [3.696, 1.416, 17.595], [3.452, 9.11, 15.347], [8.272, 2.735, 15.08], [8.501, 0.667, 20.172], [8.479, 4.277, 23.813], [6.803, 6.622, 18.386], [10.233, 9.854, 22.004], [7.052, 7.568, 14.31], [7.398, 9.315, 18.711], [6.73, 4.601, 21.998], [3.349, 4.856, 19.323], [3.261, 6.697, 18.533], [4.982, 7.083, 23.757], [3.229, 7.131, 21.804], [10.241, 7.133, 21.804], [10.294, 8.71, 19.132], [8.479, 5.716, 22.286], [10.24, 6.258, 18.289], [3.228, 4.604, 22.002], [8.48, 0.466, 22.291], [4.983, 9.524, 23.815], [8.479, 9.526, 23.816], [1.483, 9.53, 23.82], [2.404, 10.345, 16.659], [8.354, 6.608, 12.756], [6.848, 9.381, 12.842], [0.982, 8.987, 16.75], [5.317, 3.162, 19.22], [1.549, 0.85, 10.407], [6.754, 4.086, 17.185], [9.912, 5.685, 14.066], [5.227, 2.248, 12.53], [3.054, 5.653, 10.935], [4.989, 8.147, 18.991], [10.505, 3.049, 13.727], [1.403, 0.338, 20.282], [10.275, 4.554, 19.487], [6.163, 0.34, 14.253], [10.444, 7.687, 15.217], [2.597, 2.255, 11.427], [7.462, 9.813, 16.74], [3.443, 4.111, 17.333], [1.643, 6.494, 16.435], [2.898, 9.065, 13.393]]}, "run_times": ["melt and quench of 2 cells with the learned potential PET-MAD, 64 runs (164 atoms): 1,978 to 8,835 s each on 4 vCPUs (AMD EPYC, Intel Xeon).", "r²SCAN relaxation, 127 runs (164 atoms): 495 to 2,556 s each on 16 vCPUs (AMD EPYC, Intel Xeon).", "HSE06 single point, 4 runs (164 atoms): 1,406 to 2,789 s each on 16 vCPUs (Intel Xeon)."]}